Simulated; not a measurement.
{"formula": "Zr2ZnGa", "space_group": "P2_1/m", "property": "optical response and colour of a metal", "method": {"name": "r²SCAN", "program": "dft", "known_error": "In our tests on 21 metals, its reflectance near 633 nm missed the measured one by 4 percentage points in the median, but by 19 to 28 in copper, TiN and AuAl₂, and in an earlier test by 38 in VN."}, "notes": ["The spectrum is that of independent particles, without local fields or spin–orbit coupling. The free electrons' damping isn't calculated, but taken as 0.1 eV. The transitions between bands are smeared by 0.1 eV, and their lifetimes, which would smooth peaks and dips, are left out.", "A reflectance is a flat surface's at normal incidence, and the colour is that of its mirror reflection in daylight. They and ε are means over polarisations. The film is free-standing and has that mean ε, and the sunlight is AM1.5G. The sphere is far smaller than the wavelength, and a value for a range is a mean over photon energy. The dip is the lowest clear local minimum from 390 to 750 nm, and its place is only rough.", "The lowest plasmon is taken as the first energy at which ε₁ rises through zero with an ε₂ under 2, or under 5 if that zero is sharp. The strongest peak of energy loss can lie far higher. Over 8 eV ε₁ often grazes zero, so the plasmon can be many eV wide, and another zero could have counted. Its energy hasn't been tested against measurement."], "structure": {"cell": {"a": 5.619, "b": 4.075, "c": 6.981, "beta": 108.17}, "sites": [["Zr", "2e", 0.1824, 0.25, 0.4175], ["Zr", "2e", 0.1904, 0.25, 0.9255], ["Zn", "2e", 0.644, 0.25, 0.7835], ["Ga", "2e", 0.6457, 0.25, 0.2886]], "relaxed_in": "r²SCAN", "starting_structure": "a calculated one from the Alexandria database"}, "values": {"unscreened_plasma_energy_of_free_electrons_eV": 3.92, "least_unscreened_plasma_energy_over_polarisations_eV": 3.08, "polarisation_of_plasmon_and_onset": "in the direction in which the crystal conducts best", "lowest_plasmon_eV": 16.01, "interband_onset_eV": null, "reflectance_percent": {"450 nm": 38, "550 nm": 43, "633 nm": 44, "650 nm": 44}, "permittivity_at_633_nm": {"ε1": 3.6, "ε2": 13}, "dip_in_reflectance": {"wavelength_nm": 420, "reflectance_percent": 37}, "interband_ε2": {"0.5 eV": 38, "0.75 eV": 26, "1 eV": 20, "1.25 eV": 18, "1.5 eV": 14, "2 eV": 13, "3 eV": 10, "5 eV": 9.6}, "colour_CIELAB": {"L*": 71, "a*": 1, "b*": 5, "C*": 5}, "sunlight_absorbed_by_an_opaque_piece_percent": 49, "daylight_through_a_10_nm_film_percent": 35, "width_of_hyperbolic_range_eV": 0.0, "absorption_of_a_small_sphere_in_water_um2_per_um3": {"400 to 700 nm": 16, "700 to 1350 nm": 7.9}, "mean_interband_ε2_from_800_to_2500_nm": 22}, "ground_state": {"method": "r²SCAN", "program": "dft", "energy_above_hull_meV_per_atom": 45, "magnetic_order": "none"}, "notes_on_the_results": {"notes": ["The free electrons' plasma energy is 3.92 eV (4.6 at 9° from c, 3.9 along b and 3.1 nearly perpendicular to the bc plane). The plasmon is given for light polarised in the direction in which the crystal conducts best. That polarisation's ε₁ first rises through zero at 2.13 eV, but with an ε₂ of 11 that is too damped to count as a plasmon. The lowest zero that is sharp, or has little loss, is the plasmon at 16.01 eV.", "Up to 8 eV, the mean ε₂ of the transitions between bands has a local peak of 13 at 3.4 eV. For light polarised in the direction in which the crystal conducts best, the ε₂ of the transitions between bands is already over 1 at 0.3 eV, the lowest energy that is looked at, so no onset is given. A clear window, in which it stays under 1 just above the plasmon, is looked for only where the plasmon lies under 5 eV.", "At 633 nm, by axis, ε is −2.1 + 11i along c, 4.5 + 12i perpendicular to the bc plane and 8.5 + 16i along b. Depending on the polarisation, the reflectance runs from 39 to 48%, a contrast of 9 points.", "The absorption of a small sphere of it in water has no strong, clear peak between 0.5 and 5 eV, but rises to 44 μm² per μm³ by 5 eV. The sphere's plasmon needs ε₁ near −3.5 and a small ε₂.", "From 1.04 eV to 2.16 eV, ε₁ is negative for one polarisation and positive for another, and that is the widest of several such stretches. But to count as hyperbolic it has to be larger in size than ε₂ in both, and no such range is 0.05 eV wide. Within that stretch it comes nearest at 1.66 eV, where ε is −5.9 + 13i along c and 5.3 + 12i along b."]}, "run_times": {"this_property": ["r²SCAN single point with independent-particle optics (8 atoms, 420 k-points, 210-point k-mesh for the optics, 117 bands, k·p interpolation between the k-points): 90 s on 4 vCPUs (AMD EPYC)."]}}